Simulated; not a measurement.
{"formula": "LiAuSe", "space_group": "Fddd", "property": "effective masses", "method": {"name": "r²SCAN without spin–orbit coupling or phonons, as the bare bands' conductivity masses, averaged over each edge's carriers at 300 K", "program": "The DFT code and BoltzTraP2 26.3.1", "known_error": "In our tests against HSE06 with spin–orbit coupling, r²SCAN's mean masses were 8% off for the electrons of 12 semiconductors and 13% off for the holes of nine, which were mostly too light."}, "notes": ["A carrier's mass is the harmonic mean over directions.", "The distance to the next band is the least at one k-point, among the states within 0.1 eV of the edge.", "Spin–orbit coupling on its heavy atoms can change the masses markedly.", "Spin–orbit coupling splits a degenerate valence top, and can make the holes' density-of-states mass lighter.", "Coordinates of k are in the reciprocal axes of the conventional cell.", "The remaining notes are on the crystal's structure and ground state.", "The gap in r²SCAN is typically 20 to 30% too narrow, by our tests.", "With spin–orbit coupling a gap in r²SCAN is usually too narrow, so it needn't be nearer the real one than the gap without."], "values": {"electron_mass_mₑ": 0.27, "electron_masses_by_direction_mₑ": {"along a": 0.22, "along c": 0.23, "along b": 0.45}, "electron_density_of_states_mass_mₑ": 0.28, "effective_density_of_conduction_states_at_300_K_per_cm3": 3.7e+18, "conduction_bottom_at": "Γ", "distance_to_the_next_conduction_band_eV": 0.47, "hole_mass_mₑ": 0.81, "hole_masses_by_direction_mₑ": {"along c": 0.57, "along a": 0.95, "along b": 1.1}, "hole_density_of_states_mass_mₑ": 1.3, "effective_density_of_valence_states_at_300_K_per_cm3": 3.8e+19, "valence_top_at": "zone-boundary point k = (1, 0, 0)", "distance_to_the_next_valence_band_eV": 0.0}, "structure": {"origin_choice": 2, "cell": {"a": 9.355, "b": 9.471, "c": 11.672}, "sites": [["Li", "16g", 0.125, 0.125, 0.4684], ["Au", "16c", 0, 0, 0], ["Se", "16e", 0.4152, 0.125, 0.125]], "relaxed_in": "r²SCAN", "starting_structure": "a calculated one, made by putting other elements into a structure from the Materials Project or the Crystallography Open Database and relaxing it with the learned potential PET-OMat"}, "ground_state": {"method": "r²SCAN", "program": "dft", "energy_above_hull_meV_per_atom": 14, "magnetic_order": "none"}, "notes_on_the_results": {"notes": ["Two bands meet at the valence top, to within 5 meV."]}, "run_times": {"this_property": ["r²SCAN single point with band energies, 2 runs (12 atoms, 32 k-points): 8 s (bands at 1 k-point) and 15 s (bands at 45 k-points) on 4 vCPUs (Intel Xeon).", "r²SCAN single point with band energies, 5 runs (12 atoms, 32 k-points): from 9 s (bands at 223 k-points) to 22 s (bands at 237 k-points) on 16 vCPUs, summing to 63 s.", "BoltzTraP2, band interpolation and Boltzmann transport (12 atoms, 3 bands, 560 irreducible k-points): 12 s on 4 vCPUs (AMD EPYC).", "Together these used 19 vCPU-minutes."]}}